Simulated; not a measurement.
{"formula": "Ti8C3N", "space_group": "P6_3mc", "property": "Bader charges", "method": {"name": "r²SCAN, with Bader's analysis of the density", "program": "our DFT code", "known_error": "In our tests on over 100 crystals, our DFT code's and VASP's mean charges of an element differed by 0.01 e in the median, and by about 0.3 e at most, in perchlorates, where our DFT code's match a calculation with all the electrons."}, "notes": ["Sites are numbered by element in the order of the structure's list, and are given only where an element's atoms differ by 0.05 e or more.", "A Bader charge is not an oxidation state: in a salt it's usually smaller, and in an alloy it also counts how the atoms share the space.", "Our own script averages the atoms' charges, and gives any maximum of the density on a bond between two like atoms of a non-metal or metalloid to those atoms.", "Electrons between the atoms, as in an electride, count as an atom's unless the density has a maximum there."], "structure": {"cell": {"a": 6.042, "c": 9.842}, "sites": [["Ti", "2a", 0, 0, 0], ["Ti", "2b", "1/3", "2/3", 0.2294], ["Ti", "6c", 0.1645, 0.8355, 0.7381], ["Ti", "6c", 0.4916, 0.5084, 0.9867], ["C", "6c", 0.1669, 0.8331, 0.1133], ["N", "2b", "1/3", "2/3", 0.8579]], "relaxed_in": "r²SCAN", "starting_structure": "a calculated one from the Alexandria database"}, "values": {"mean_charges_e": {"Ti": 1.08, "C": -2.19, "N": -2.06}, "charges_of_unlike_sites_e": {"Ti1": 1.2, "Ti2": 1.11, "Ti3": 1.08, "Ti4": 1.03}, "mean_basin_volumes_Å3": {"Ti": 12.8, "C": 13.6, "N": 12.6}}, "ground_state": {"method": "r²SCAN", "program": "our DFT code", "energy_above_hull_meV_per_atom": 39, "magnetic_order": "none"}, "run_times": {"this_property": ["Our DFT code, r²SCAN single point with Bader charges (24 atoms, 320 k-points): 21 s on 16 vCPUs (AMD EPYC)."]}}